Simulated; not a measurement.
{"formula": "C3H8ClNO2", "space_group": "P2_1/c", "property": "relaxed structure and formation energy", "method": {"name": "r²SCAN+rVV10", "program": "dft", "known_error": "On molecular and organic crystals with hydrogen in our tests, none with a Hubbard U, it put 14 formation energies 0.1 eV per atom below their measured enthalpies, and made volumes 5% too small, on average. Its competing phases and elements may have used any of our builds. Put on one zero, their energies agreed within 0.13 meV per atom in nine of ten, but about one magnetic run in fifty ended in another state."}, "notes": ["The hull is built from a list of measured and predicted phases of these elements, in the same method. Most of those were relaxed by a learned potential and then loosely by DFT, which in a few left the potential's cell as it was.", "The formation energy leaves out zero-point energy, which matters with so much hydrogen, and in our tests those of compounds rich in N–H bonds lay 0.06 to 0.19 eV per atom below their measured enthalpies.", "The cohesive energy is relative to free atoms, and not to free molecules.", "An organic compound can lie far above the hull and still keep, since its bonds change only over high barriers.", "The groups are judged by their atoms' distances, and leave out bonds to metals.", "A label such as C1 counts that element's sites, in the structure's order.", "The formation energy is relative to graphite, H₂ molecules, O₂ molecules, N₂ molecules and Cl₂ molecules.", "In a crystal of molecules, the gap in r²SCAN+rVV10 was typically 35 to 45% narrower than by G₀W₀ in our tests."], "values": {"formation_energy_eV_per_atom": -0.547, "energy_above_hull_meV_per_atom": 162, "cohesive_energy_eV_per_atom": 4.12, "band_gap_eV": 4.89, "gap_is_direct": false, "least_direct_gap_eV": 5.03, "density_g_per_cm3": 1.51, "volume_Å3_per_atom": 9.18, "magnetic_order": "none", "covalent_groups_of_non_metals_per_formula_unit": {"C3H8NO2": 1}, "dimensions_of_bonding": 0, "is_polar": false, "nearest_neighbours_Å": {"H–N": 1.03, "C–H": 1.09, "C–O": 1.21, "H–Cl": 2.08}, "neighbours": {"C1": "2 O at 1.21 and 1.32 Å (125° apart) and 1 C at 1.50 Å", "C2": "3 H at 1.09 Å and 1 O at 1.45 Å", "C3": "2 H at 1.09 Å (108° apart), 1 N at 1.47 Å and 1 C at 1.50 Å (N–C–C 111°)", "H1, H2, H3, H4 and H5": "1 C at 1.09 Å", "H6": "1 N at 1.03 Å, facing 1 O at 2.26 Å (N–H···O 122°)", "H7 and H8": "1 N at 1.04 Å, facing 1 Cl at 2.08 to 2.09 Å (N–H···Cl 162 to 169°)", "O1": "2 C at 1.32 and 1.45 Å (117° apart)", "O2": "1 C at 1.21 Å", "N": "3 H (1 at 1.03 and 2 at 1.04 Å) and 1 C at 1.47 Å", "Cl": "2 H at 2.08 and 2.09 Å (129° apart)"}, "lowest_mixture_of_other_formulas": [{"formula": "H2O", "space_group": "R-3", "share_of_atoms": 0.4, "formation_energy_eV_per_atom": -1.067, "structure_is_from": "the Materials Project"}, {"formula": "NH4Cl", "space_group": "P-43m", "share_of_atoms": 0.4, "formation_energy_eV_per_atom": -0.706, "structure_is_from": "the Materials Project"}, {"formula": "C", "share_of_atoms": 0.2}], "energy_above_that_mixture_meV_per_atom": 162}, "measured": ["Measured at 150 K: a = 8.352 Å, b = 12.505 Å, c = 5.637 Å and β = 99.73° (Vilela et al., Acta Crystallographica E, 2009; COD 2222719). The relaxed volume is 5.0% smaller. In the measured cell, the relaxed fractional coordinates put every atom but H within 0.16 Å of its measured place, and every H within 0.23 Å. A measured place of H is often rough, above all where it was found with X-rays, which hardly see H and put it too near the atom that it is bonded to.", "Measured: volume 9.67 Å³/atom (150 K, diffraction).", "Measured: volume 9.75 Å³/atom (173 K, diffraction)."], "structure": {"cell": {"a": 8.263, "b": 12.43, "c": 5.464, "beta": 100.91}, "sites": [["C", "4e", 0.0888, 0.1297, 0.3101], ["C", "4e", 0.1832, 0.6151, 0.1166], ["C", "4e", 0.2011, 0.0971, 0.1368], ["H", "4e", 0.1272, 0.6096, 0.9201], ["H", "4e", 0.1481, 0.1197, 0.9458], ["H", "4e", 0.2327, 0.6957, 0.159], ["H", "4e", 0.219, 0.0101, 0.1431], ["H", "4e", 0.2792, 0.5548, 0.1675], ["H", "4e", 0.3565, 0.2307, 0.2051], ["H", "4e", 0.4207, 0.1265, 0.3913], ["H", "4e", 0.438, 0.126, 0.0851], ["O", "4e", 0.0617, 0.5917, 0.2691], ["O", "4e", 0.1319, 0.1812, 0.5], ["N", "4e", 0.3635, 0.148, 0.2111], ["Cl", "4e", 0.4614, 0.6164, 0.7353]], "relaxed_in": "r²SCAN+rVV10", "before_relaxation": {"source": "a measured one from the Crystallography Open Database", "space_group": "P2_1/c", "cell": {"a": 8.352, "b": 12.505, "c": 5.637, "beta": 99.73}, "sites": [["C", "4e", 0.0913, 0.1308, 0.3033], ["C", "4e", 0.1805, 0.6209, 0.129], ["C", "4e", 0.2053, 0.0942, 0.1404], ["H", "4e", 0.1348, 0.6161, 0.9573], ["H", "4e", 0.1603, 0.1135, 0.972], ["H", "4e", 0.2163, 0.6944, 0.1682], ["H", "4e", 0.2166, 0.0155, 0.1498], ["H", "4e", 0.2733, 0.5723, 0.166], ["H", "4e", 0.3548, 0.2167, 0.2085], ["H", "4e", 0.4105, 0.1225, 0.361], ["H", "4e", 0.4317, 0.1246, 0.1046], ["O", "4e", 0.0566, 0.5911, 0.2714], ["O", "4e", 0.1299, 0.1866, 0.4754], ["N", "4e", 0.3659, 0.1443, 0.2103], ["Cl", "4e", 0.4743, 0.6164, 0.7463]]}}, "notes_on_the_results": {"notes": ["DFT reaches this structure both by itself and after a learned potential has taken the relaxation's first steps. No distortion of lower symmetry was looked for, except any that an order of spins or orbitals brings, so the crystal may be unstable against one.", "Its volume ends 5% smaller than in the measured structure from which it began. The calculation leaves out thermal and zero-point expansion.", "The strongest bonds, judged by their lengths, form separate C₃H₈O₂N groups and single Cl atoms, and the shortest contact between those is H–Cl at 2.08 Å. Between atoms other than H it is C–O at 2.88 Å.", "Another structure of this formula, a measured one (COD 5000112) in space group P2_12_12_1, made of separate Cl and C₃H₈O₂N groups whose atoms are bonded differently, lies 42 meV per atom below the crystal. That structure has a formation energy of −0.589 eV per atom and 10.3 Å³ per atom, and is listed with 60 atoms in its primitive cell. On its own mesh of k-points, that structure's gap is 5.3 eV in r²SCAN+rVV10.", "The relaxed crystal is itself among the listed phases, and the Materials Project or the COD lists a sample in its space group.", "No moments survive from a start with parallel spins.", "The band gap is indirect, from Γ to a point near k = (0.07, 0.02, 0.38). The least direct gap lies at a point near k = (0.19, 0, 0.19). Here k is in the reciprocal axes of the conventional cell."]}, "run_times": {"relaxation_and_ground_state": ["The learned potential PET-MAD, first guess at the structure, which DFT may not use (60 atoms): 19 s on 4 vCPUs (Intel Xeon).", "r²SCAN+rVV10 single point, 2 runs (60 atoms, 16 k-points, spin-polarised): 11 to 12 s each on 16 vCPUs (AMD EPYC).", "r²SCAN+rVV10 relaxation, 4 runs (60 atoms): from 12 s (12 k-points, 6 steps) to 34 s (16 k-points, 15 steps) on 16 vCPUs (AMD EPYC), summing to 82 s.", "r²SCAN+rVV10 single point with band energies, 3 runs (60 atoms, 24 k-points): from 11 s (bands at 17 k-points) to 22 s (bands at 75 k-points) on 16 vCPUs (AMD EPYC), summing to 51 s.", "Together these used 43 vCPU-minutes."]}}